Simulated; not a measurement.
{"material": "amorphous Sc₀.₈Ti₀.₂O₁.₆ on Si", "family": "amorphous insulators on silicon, germanium and other cubic channels", "design": {"channel": "Si", "host": "Sc", "guest": "Ti", "share": 0.2, "nitrogen": 0}, "what": "one cell of amorphous Sc₀.₈Ti₀.₂O₁.₆", "formula": "Sc32Ti8O64", "method": "Quenched from the melt with the learned potential PET-MAD, which also gave the vibrations, and relaxed with its cell in r²SCAN (our DFT code). The gap with vibrations is from one snapshot, so its difference from the gap at rest is noisy. A gap is at Γ. It passes over one filled level for every 20 anions, and up to as many empty ones that are spread over fewer than ten atoms. The optical permittivity is from r²SCAN in VASP.", "check_against_measurements": {"summary": "This method failed its check, against internal photoemission from one group on 12 channels and photoemission from seven groups on silicon. Between channels, a change in the insulator's conduction edge over the channel's valence edge was 0.68 eV off (root mean square), where 0.5 was allowed and predicting no change gives 0.70. A change of insulator was 0.69 eV off for electrons, against 0.64, and 0.87 for holes, against 0.92. Without silica, both were about twice as far off as predicting no change. Against internal photoemission, the conduction edges of insulators other than silica lay 0.5 eV too low on silicon, on average, and 0.5 eV too high on germanium. Barriers for holes were 0.7 eV too high on average, and Al₂O₃'s and HfO₂'s on silicon 0.9 to 2.3 eV too high. Nine of the alloy channels weren't compared, SiGe among them. The channel's gap, which the barrier for electrons subtracts, is unchecked, as are the density, the permittivity and the bonds.", "properties": {}}, "caveats": ["By our own rule, a cell is partly crystallised if its cations' strongest Bragg peak is over half a perfect crystal's. Glassy ones have 0.15 to 0.4 of it, and some lie between.", "The hybrid's gaps of these glasses can miss those of real films by about 2 eV either way. Silica's is 9.9 eV against a measured 8.9 (Afanas'ev and Stesmans, 2000)."], "quench_ps": 14.7, "partly_crystallised": false, "density_g_cm3": 3.629, "optical_permittivity_zz": 4.372, "gap_ev": {"r2scan": 3.924, "hse06": 5.2, "dielectric_dependent_pbe0": 5.759, "dielectric_dependent_pbe0_with_vibrations": 5.336}, "cations": {"Sc": {"anions_around": 6.031, "median_bond_angstrom": 2.117}, "Ti": {"anions_around": 5.375, "median_bond_angstrom": 1.898}}, "largest_force_left_ev_angstrom": 0.043, "structure_from_learned_potential": {"lattice_angstrom": [[10.974, 0.0, 0.0], [0.0, 10.974, 0.0], [0.0, 0.0, 10.974]], "sites_fractional": [["Sc", 0.9757, 0.5117, 0.2212], ["O", 0.3755, 0.2061, 0.6782], ["O", 0.8521, 0.1101, 0.5139], ["Sc", 0.0307, 0.1482, 0.984], ["Ti", 0.1159, 0.2324, 0.2397], ["O", 0.7633, 0.725, 0.9461], ["O", 0.5491, 0.1647, 0.8603], ["Ti", 0.2846, 0.8958, 0.5732], ["O", 0.6739, 0.9762, 0.3787], ["O", 0.0958, 0.606, 0.0947], ["O", 0.3146, 0.6142, 0.4756], ["Ti", 0.8167, 0.2307, 0.1862], ["O", 0.7486, 0.3253, 0.4717], ["O", 0.2695, 0.7414, 0.9612], ["Sc", 0.9668, 0.6637, 0.9614], ["Sc", 0.4043, 0.2594, 0.2798], ["Ti", 0.2258, 0.6187, 0.6154], ["O", 0.5027, 0.3182, 0.1352], ["Sc", 0.4463, 0.3968, 0.5176], ["Sc", 0.2704, 0.146, 0.8225], ["O", 0.3452, 0.6357, 0.2069], ["Sc", 0.4669, 0.4942, 0.1394], ["Sc", 0.7227, 0.4949, 0.3837], ["O", 0.2634, 0.3622, 0.5076], ["O", 0.1691, 0.9011, 0.4562], ["O", 0.444, 0.8036, 0.5966], ["O", 0.5995, 0.582, 0.253], ["Sc", 0.2232, 0.4768, 0.3598], ["O", 0.9836, 0.7635, 0.8064], ["O", 0.4146, 0.4468, 0.3307], ["O", 0.558, 0.5525, 0.5064], ["O", 0.7554, 0.278, 0.0338], ["Sc", 0.7203, 0.6497, 0.129], ["Sc", 0.8784, 0.3937, 0.9506], ["O", 0.0624, 0.3723, 0.3442], ["Ti", 0.6629, 0.6155, 0.8591], ["O", 0.7949, 0.9739, 0.8385], ["O", 0.2432, 0.1592, 0.3386], ["Sc", 0.2581, 0.1754, 0.5275], ["Sc", 0.0843, 0.418, 0.7299], ["O", 0.8892, 0.0645, 0.0727], ["Sc", 0.9553, 0.6397, 0.4762], ["Sc", 0.3061, 0.9739, 0.2961], ["Sc", 0.0221, 0.9455, 0.1715], ["Ti", 0.5483, 0.1972, 0.697], ["O", 0.9565, 0.824, 0.0565], ["Sc", 0.4635, 0.6629, 0.3565], ["O", 0.5681, 0.3591, 0.6563], ["O", 0.8374, 0.6361, 0.3085], ["Sc", 0.9955, 0.9802, 0.4875], ["Sc", 0.9155, 0.1504, 0.688], ["Sc", 0.7376, 0.1416, 0.9005], ["Sc", 0.5959, 0.9797, 0.2118], ["O", 0.6882, 0.1625, 0.254], ["O", 0.2427, 0.3503, 0.1965], ["O", 0.5888, 0.0689, 0.5926], ["O", 0.6341, 0.7624, 0.4685], ["O", 0.8916, 0.8076, 0.5266], ["O", 0.0093, 0.4969, 0.868], ["O", 0.0808, 0.602, 0.3443], ["O", 0.7509, 0.4799, 0.8258], ["O", 0.6376, 0.0292, 0.0392], ["O", 0.8619, 0.5428, 0.0669], ["O", 0.37, 0.0121, 0.4773], ["O", 0.4973, 0.2418, 0.4351], ["O", 0.9134, 0.2199, 0.8653], ["O", 0.3437, 0.4846, 0.9955], ["Sc", 0.2192, 0.3571, 0.0087], ["O", 0.0768, 0.157, 0.5368], ["O", 0.0761, 0.56, 0.5961], ["Ti", 0.5728, 0.687, 0.6105], ["Ti", 0.224, 0.7111, 0.1184], ["O", 0.4353, 0.0784, 0.1984], ["O", 0.1556, 0.2842, 0.8389], ["O", 0.8272, 0.3866, 0.2584], ["O", 0.0309, 0.3172, 0.08], ["O", 0.2635, 0.521, 0.7424], ["O", 0.2161, 0.7701, 0.681], ["O", 0.9867, 0.9718, 0.6795], ["O", 0.5789, 0.5878, 0.0074], ["O", 0.9547, 0.1772, 0.2875], ["O", 0.3253, 0.206, 0.9835], ["Sc", 0.7573, 0.3922, 0.6494], ["Sc", 0.1142, 0.8924, 0.7891], ["O", 0.9426, 0.3329, 0.6396], ["O", 0.7358, 0.2122, 0.7212], ["O", 0.1947, 0.8588, 0.1931], ["O", 0.7112, 0.8291, 0.1783], ["Sc", 0.6789, 0.1564, 0.4476], ["O", 0.8187, 0.5366, 0.5338], ["Sc", 0.9413, 0.2751, 0.4516], ["Sc", 0.8505, 0.8419, 0.7167], ["Sc", 0.3607, 0.6095, 0.8736], ["Sc", 0.7843, 0.824, 0.361], ["O", 0.1376, 0.0312, 0.8972], ["O", 0.5114, 0.6203, 0.7684], ["O", 0.7048, 0.7189, 0.709], ["O", 0.936, 0.9185, 0.3228], ["Sc", 0.7912, 0.9057, 0.0129], ["O", 0.4552, 0.8551, 0.3152], ["O", 0.2426, 0.0058, 0.6852], ["Sc", 0.5353, 0.9257, 0.4857], ["Sc", 0.4946, 0.169, 0.0378], ["O", 0.1285, 0.0972, 0.1412]]}, "structure_after_r2scan": {"lattice_angstrom": [[10.823, 0.376, -0.043], [0.376, 10.773, -0.118], [-0.043, -0.118, 11.184]], "sites_fractional": [["Sc", 0.9647, 0.5105, 0.2277], ["O", 0.373, 0.2064, 0.6717], ["O", 0.8581, 0.1013, 0.5193], ["Sc", 0.0416, 0.1414, 0.9856], ["Ti", 0.1191, 0.2394, 0.2296], ["O", 0.7713, 0.7284, 0.9509], ["O", 0.5433, 0.1675, 0.854], ["Ti", 0.3001, 0.8789, 0.5933], ["O", 0.6721, 0.9812, 0.3755], ["O", 0.0993, 0.5929, 0.1076], ["O", 0.3009, 0.6055, 0.4805], ["Ti", 0.8133, 0.2291, 0.181], ["O", 0.7582, 0.3255, 0.4679], ["O", 0.237, 0.7499, 0.9567], ["Sc", 0.9735, 0.6618, 0.9698], ["Sc", 0.4055, 0.2747, 0.2717], ["Ti", 0.2043, 0.6399, 0.6091], ["O", 0.5007, 0.3302, 0.1292], ["Sc", 0.4307, 0.41, 0.5188], ["Sc", 0.2814, 0.1467, 0.823], ["O", 0.3449, 0.6483, 0.1902], ["Sc", 0.4634, 0.5093, 0.1099], ["Sc", 0.708, 0.4922, 0.3771], ["O", 0.2502, 0.3619, 0.5057], ["O", 0.1562, 0.8169, 0.5378], ["O", 0.4599, 0.7961, 0.5816], ["O", 0.5898, 0.5815, 0.2438], ["Sc", 0.2065, 0.4737, 0.3643], ["O", 0.0, 0.7572, 0.8181], ["O", 0.3993, 0.4578, 0.3298], ["O", 0.547, 0.5534, 0.4862], ["O", 0.7525, 0.2847, 0.0306], ["Sc", 0.7122, 0.6528, 0.1261], ["Sc", 0.8798, 0.392, 0.953], ["O", 0.0518, 0.3652, 0.3443], ["Ti", 0.6669, 0.6248, 0.8531], ["O", 0.7987, 0.9722, 0.8476], ["O", 0.2519, 0.1711, 0.3315], ["Sc", 0.2655, 0.1729, 0.5186], ["Sc", 0.0896, 0.423, 0.7259], ["O", 0.8936, 0.0695, 0.0727], ["Sc", 0.9311, 0.6309, 0.4895], ["Sc", 0.311, 0.9887, 0.2696], ["Sc", 0.0173, 0.9611, 0.1885], ["Ti", 0.5457, 0.1978, 0.6923], ["O", 0.9745, 0.8261, 0.0682], ["Sc", 0.4454, 0.6518, 0.3491], ["O", 0.5637, 0.3597, 0.6452], ["O", 0.8245, 0.6286, 0.3173], ["Sc", 0.004, 0.9538, 0.5089], ["Sc", 0.9247, 0.1497, 0.6936], ["Sc", 0.7375, 0.1454, 0.8982], ["Sc", 0.6002, 0.989, 0.2074], ["O", 0.6887, 0.167, 0.2555], ["O", 0.2322, 0.3617, 0.1907], ["O", 0.5832, 0.0682, 0.5835], ["O", 0.6503, 0.766, 0.4652], ["O", 0.8864, 0.8074, 0.5373], ["O", 0.0314, 0.4869, 0.8876], ["O", 0.0611, 0.5997, 0.3599], ["O", 0.761, 0.481, 0.8224], ["O", 0.6429, 0.0376, 0.038], ["O", 0.863, 0.5446, 0.0713], ["O", 0.3374, 0.9884, 0.4677], ["O", 0.4915, 0.2464, 0.4302], ["O", 0.9158, 0.2151, 0.8679], ["O", 0.3348, 0.499, 0.9745], ["Sc", 0.198, 0.3855, 0.998], ["O", 0.0889, 0.1319, 0.5288], ["O", 0.0527, 0.575, 0.6133], ["Ti", 0.6084, 0.6782, 0.594], ["Ti", 0.2085, 0.7183, 0.1141], ["O", 0.4363, 0.0912, 0.1839], ["O", 0.1519, 0.2802, 0.8262], ["O", 0.8184, 0.3874, 0.2505], ["O", 0.0275, 0.3138, 0.0788], ["O", 0.2598, 0.5172, 0.72], ["O", 0.2711, 0.751, 0.7231], ["O", 0.9963, 0.9682, 0.6964], ["O", 0.5801, 0.6014, 0.9998], ["O", 0.9592, 0.1667, 0.2786], ["O", 0.316, 0.2232, 0.983], ["Sc", 0.7531, 0.389, 0.6475], ["Sc", 0.1404, 0.8747, 0.8135], ["O", 0.9466, 0.3311, 0.6358], ["O", 0.737, 0.2089, 0.7195], ["O", 0.1913, 0.8606, 0.2112], ["O", 0.7239, 0.8345, 0.1784], ["Sc", 0.6792, 0.1578, 0.4488], ["O", 0.7719, 0.5536, 0.5495], ["Sc", 0.949, 0.2509, 0.4514], ["Sc", 0.863, 0.8419, 0.7283], ["Sc", 0.3519, 0.6189, 0.8419], ["Sc", 0.7914, 0.8288, 0.3583], ["O", 0.1599, 0.0281, 0.9039], ["O", 0.523, 0.6191, 0.7579], ["O", 0.7126, 0.7287, 0.7185], ["O", 0.9489, 0.9102, 0.3393], ["Sc", 0.7996, 0.9071, 0.0162], ["O", 0.4652, 0.8678, 0.2989], ["O", 0.2652, 0.9919, 0.7049], ["Sc", 0.5293, 0.9244, 0.4707], ["Sc", 0.4901, 0.1801, 0.03], ["O", 0.1437, 0.0896, 0.144]]}, "run_times": ["r²SCAN and HSE06 on the channel's crystal in our DFT code (8 atoms): 26 s on 16 vCPUs (Intel Xeon).", "melt, quench and vibrations of the glass with PET-MAD, 6 runs (104 atoms): 1,713 to 5,032 s each on 4 vCPUs (AMD EPYC).", "r²SCAN relaxation of the glass in our DFT code, 6 runs (104 atoms): 136 to 363 s each on 16 vCPUs (AMD EPYC).", "levels of the glass in our DFT code, once with HSE06 and twice with dielectric-dependent PBE0, 6 runs (104 atoms): 237 to 515 s each on 16 vCPUs (AMD EPYC, Intel Xeon).", "melt and quench of the insulator on the channel with PET-MAD, 10 runs (221 atoms): 498 to 1,504 s each on 16 vCPUs (AMD EPYC, Intel Xeon).", "r²SCAN relaxation of the stack in our DFT code, 10 runs (221 atoms): 108 to 782 s each on 16 vCPUs (AMD EPYC, Intel Xeon)."]}